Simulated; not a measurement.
{"material": "amorphous SiO₂/largely crystalline HfO₂ with an oxide layer of 75% Ti and 25% Tc", "family": "dipole layers between amorphous silica and largely crystalline hafnia", "design": {"dopant": "Tc", "codopant": "Ti", "share": 75}, "added_cations_1e14_per_cm2": {"Tc": 1.81, "Ti": 5.44}, "method": "Learned potentials made this structure. NEP89 quenched the two films, and PET-MAD relaxed them, and then, with every mass set to 25 u, melted the middle of the stack at 5000 K, held it at 3200 K for 4.5 ps, cooled it to 1400 K in 9 ps and then to 100 K, and relaxed it. r²SCAN at 500 eV (PAW, Γ point, dipole correction) then relaxed it for up to 12 steps, towards 0.12 eV/Å. Atoms tagged 0 stayed where the potentials put them, and those tagged 2 moved as one body. The undoped stacks' and crystalline oxides' values were calculated beforehand in the DFT code, with the same PAW files. A threshold shift is the vacuum step of a blank, which is the same stack with a layer of HfO₂, less this stack's. In trials with Tc alone, no chain of bonds joined the silica to the hafnia in 8 of 11 cells. The shift of such a cell is that of two separate faces with the oxide between them, and not of a bonded gate stack.", "check_against_measurements": "This method missed its check: for six elements, differences between mean shifts were 0.32 V off, where 0.25 was allowed and predicting no change gives 0.44. That supports a large change's direction, and not its size. The other quantities are unchecked. No measured shift was compared for Tc. Measured with Ti alone, in other stacks: about +0.25 V for 1 nm of its oxide (Maeng et al., Applied Physics Letters 96, 082905, 2010).", "limits": "There is no silicon channel, gate metal or fixed charge, and the layer was put at the interface by hand. The potentials have no explicit long-range electrostatics. PET-MAD's energies favour large dipoles more than r²SCAN's do, so it probably exaggerates differences between layers. The slab's free faces can set its gap. The melt's height is fixed by an assumed volume for each oxide, which the added thickness mostly repeats.", "note": "This is one small glass. Its step scatters from glass to glass by 0.6 to 1.2 V, depending on the layer, so only the mean of many is a prediction. A state's shares are as the DFT code divides it among the atoms, and another division would give other shares.", "zero_of_the_shifts": "The blank only adds HfO₂ to HfO₂, which should shift nothing, yet its vacuum step lies 0.26 ± 0.05 V from that of the stack with no layer, for an unknown cause. So the zero of these shifts is unsure by about that much, and those from the blank were mostly more negative than the measured ones.", "threshold_shift_of_all_cells_V": {"mean": -0.349, "standard_error": 0.079, "cells": 114, "mean_from_the_stack_with_no_layer": -0.101}, "r2SCAN": {"vacuum_step_hafnia_less_silica_eV": -1.471, "slab_gap_eV": 1.279, "highest_filled_state_shares": {"O": 0.94, "Si": 0.01, "Hf": 0.02, "Ti": 0.04, "Tc": 0.0}, "lowest_empty_state_shares": {"O": 0.46, "Si": 0.0, "Hf": 0.01, "Ti": 0.03, "Tc": 0.49}, "threshold_shift_V": -0.029, "largest_force_left_eV_per_angstrom": 0.098, "dopants": {"Tc": {"effective_coordination_number": 4.28, "oxygen_bond_angstrom": 1.758, "share_of_its_oxygens_on_Si": 0.11, "share_of_its_oxygens_on_Hf": 0.44}, "Ti": {"effective_coordination_number": 4.51, "oxygen_bond_angstrom": 1.888, "share_of_its_oxygens_on_Si": 0.23, "share_of_its_oxygens_on_Hf": 0.65}}, "Si_O_Si_bridges": 43, "oxygens_on_one_Si": 10, "O_O_bonds": 0}, "structure_from_the_learned_potentials": {"cell_angstrom": [10.5, 10.5, 30.0], "elements": "O Si O O O O Si O O O Si O O O Si O O Si O Si O Si O O O Si O Si Si O Si Si O O O O Si O O O O O Si O O O O O Si Si Si Si O O O O O O O O Si O O Si Si Si O O Si O Si O O Hf O Hf Hf Hf Hf O Hf O Hf Hf O O Hf O Hf O Hf O Hf O O Hf O O O Hf O Hf O O O O O O O O O O Hf O O O O O O O O O O O Hf Hf Hf O Hf O O Hf O O O O Hf O Hf O Hf O O O O O O O O Ti Tc Ti O Ti O O O O O O Ti O O O O O O Ti Ti Tc O", "tags": "010100001001101001000101011101000010001111011110110101011011111010010011112211221221121212112222111112212221122121222111122212211112121112222121111111111111111111111111111", "positions_angstrom": [[2.121, 7.28, 5.348], [6.451, 8.952, 9.969], [10.264, 1.556, 8.083], [5.627, 0.922, 11.812], [2.691, 8.242, 7.837], [8.355, 8.876, 6.902], [4.831, 10.38, 6.232], [0.05, 10.174, 6.122], [0.894, 7.199, 20.378], [6.27, 8.581, 8.47], [0.687, 0.964, 6.859], [2.047, 7.705, 12.284], [1.641, 2.799, 9.936], [10.127, 7.461, 5.719], [2.477, 7.424, 17.271], [0.096, 8.623, 8.135], [5.405, 4.219, 6.498], [4.801, 5.404, 10.289], [1.073, 3.748, 7.688], [0.381, 2.865, 8.842], [3.674, 9.359, 5.653], [9.215, 2.906, 11.409], [3.021, 3.514, 5.825], [7.472, 7.943, 10.71], [0.8, 4.905, 5.364], [4.377, 0.028, 11.24], [1.147, 6.508, 17.581], [3.513, 6.781, 14.694], [0.868, 6.426, 5.932], [3.92, 4.047, 10.482], [1.425, 3.586, 6.112], [3.498, 0.993, 8.454], [4.831, 1.484, 5.757], [4.603, 10.494, 7.824], [7.096, 10.421, 9.938], [6.742, 6.724, 6.74], [9.913, 8.779, 6.672], [4.023, 2.496, 8.056], [3.544, 0.76, 10.046], [1.68, 5.224, 11.207], [5.011, 9.115, 10.729], [8.266, 3.734, 12.441], [6.857, 8.356, 6.984], [3.768, 6.657, 10.488], [9.254, 7.641, 12.7], [9.679, 3.391, 9.876], [5.851, 5.514, 11.546], [1.055, 6.288, 7.55], [2.258, 6.718, 11.019], [6.048, 6.096, 13.095], [1.317, 7.613, 8.44], [7.832, 8.257, 12.287], [0.813, 2.128, 5.709], [7.745, 9.885, 12.454], [2.126, 0.716, 7.602], [1.26, 9.299, 14.003], [2.44, 3.256, 12.583], [6.137, 9.443, 5.988], [8.284, 1.629, 11.198], [1.274, 7.432, 9.991], [2.634, 8.953, 13.189], [9.959, 9.718, 15.948], [0.76, 1.223, 16.998], [5.452, 5.758, 7.111], [7.192, 0.529, 11.433], [3.242, 7.932, 6.32], [4.287, 6.706, 6.504], [3.254, 10.181, 12.366], [4.372, 2.923, 6.513], [5.309, 5.519, 8.718], [2.413, 3.743, 11.03], [6.524, 7.642, 13.045], [0.914, 1.849, 20.584], [7.549, 5.759, 19.224], [2.555, 3.335, 22.631], [4.305, 4.749, 23.117], [0.968, 0.585, 18.968], [9.216, 1.476, 20.84], [4.305, 9.997, 23.13], [6.06, 5.861, 22.837], [5.952, 8.304, 20.537], [9.554, 3.332, 22.635], [0.805, 4.747, 23.117], [2.532, 8.466, 20.521], [4.189, 1.966, 20.752], [2.555, 0.609, 22.834], [9.622, 8.406, 20.456], [4.304, 8.623, 24.602], [0.102, 6.739, 13.884], [7.801, 3.374, 24.59], [4.465, 0.476, 19.35], [0.11, 4.103, 18.339], [9.556, 2.081, 24.219], [2.554, 8.583, 22.647], [4.302, 3.377, 24.588], [0.806, 9.995, 23.13], [9.407, 3.257, 15.707], [4.32, 2.86, 16.522], [10.225, 9.35, 18.735], [6.193, 3.042, 17.115], [5.88, 6.905, 19.018], [7.807, 4.747, 23.12], [0.805, 6.181, 24.648], [8.431, 10.082, 20.951], [4.306, 0.938, 24.647], [6.052, 3.337, 22.633], [6.053, 8.585, 22.647], [1.822, 3.228, 15.383], [7.445, 4.728, 20.851], [0.806, 0.937, 24.649], [0.808, 3.376, 24.588], [7.408, 1.154, 16.988], [2.556, 7.328, 24.226], [5.633, 4.52, 18.766], [7.811, 6.181, 24.651], [9.555, 0.604, 22.839], [6.057, 0.61, 22.837], [2.665, 0.508, 15.614], [7.482, 2.126, 20.905], [7.211, 5.458, 14.031], [0.8, 9.739, 21.011], [9.556, 5.859, 22.832], [9.553, 8.581, 22.646], [4.305, 6.182, 24.646], [5.896, 3.191, 20.454], [7.804, 9.995, 23.132], [6.056, 2.085, 24.218], [0.928, 4.578, 20.932], [2.483, 3.176, 20.439], [6.108, 9.83, 19.368], [2.657, 9.959, 19.1], [2.556, 2.086, 24.216], [4.258, 9.708, 21.038], [2.554, 5.862, 22.832], [2.637, 4.871, 19.088], [4.278, 4.543, 20.963], [10.109, 7.922, 17.216], [7.806, 0.936, 24.652], [9.557, 7.328, 24.226], [0.806, 8.623, 24.602], [6.057, 7.33, 24.228], [9.511, 1.583, 18.862], [7.801, 8.621, 24.604], [5.065, 10.112, 17.153], [1.997, 6.327, 14.448], [3.202, 7.456, 18.733], [4.632, 5.921, 13.903], [9.393, 6.658, 18.783], [2.637, 2.005, 18.583], [9.48, 3.007, 17.485], [0.898, 0.066, 15.414], [0.965, 3.285, 13.686], [7.798, 8.74, 17.404], [0.82, 5.509, 19.311], [10.348, 4.782, 13.737], [0.347, 1.314, 14.409], [6.859, 3.132, 15.206], [3.656, 6.825, 16.326], [5.755, 1.96, 18.769], [3.727, 8.328, 14.185], [2.658, 2.208, 16.574], [0.023, 2.542, 12.272], [1.6, 8.698, 16.738], [7.945, 4.016, 17.914], [7.802, 7.447, 20.613], [4.206, 7.126, 20.886], [9.671, 7.027, 15.527], [4.271, 5.853, 19.495], [8.172, 3.948, 14.276], [6.766, 10.023, 16.793], [6.784, 9.745, 15.152]]}, "structure_after_r2SCAN": {"cell_angstrom": [10.5, 10.5, 30.0], "elements": "O Si O O O O Si O O O Si O O O Si O O Si O Si O Si O O O Si O Si Si O Si Si O O O O Si O O O O O Si O O O O O Si Si Si Si O O O O O O O O Si O O Si Si Si O O Si O Si O O Hf O Hf Hf Hf Hf O Hf O Hf Hf O O Hf O Hf O Hf O Hf O O Hf O O O Hf O Hf O O O O O O O O O O Hf O O O O O O O O O O O Hf Hf Hf O Hf O O Hf O O O O Hf O Hf O Hf O O O O O O O O Ti Tc Ti O Ti O O O O O O Ti O O O O O O Ti Ti Tc O", "tags": "010100001001101001000101011101000010001111011110110101011011111010010011112211221221121212112222111112212221122121222111122212211112121112222121111111111111111111111111111", "positions_angstrom": [[2.121, 7.28, 5.348], [6.515, 8.98, 9.947], [10.264, 1.556, 8.083], [5.678, 0.938, 11.8], [2.691, 8.242, 7.837], [8.355, 8.876, 6.902], [4.831, 10.38, 6.232], [0.05, 10.174, 6.122], [1.081, 7.209, 20.214], [6.27, 8.581, 8.47], [0.687, 0.964, 6.859], [2.076, 7.702, 12.243], [1.649, 2.796, 9.934], [10.127, 7.461, 5.719], [2.662, 7.428, 17.143], [0.096, 8.623, 8.135], [5.405, 4.219, 6.498], [4.856, 5.391, 10.292], [1.073, 3.748, 7.688], [0.381, 2.865, 8.842], [3.674, 9.359, 5.653], [9.23, 2.974, 11.364], [3.021, 3.514, 5.825], [7.575, 7.982, 10.642], [0.8, 4.905, 5.364], [4.439, 0.042, 11.219], [1.343, 6.5, 17.438], [3.661, 6.728, 14.589], [0.868, 6.426, 5.932], [3.963, 4.042, 10.504], [1.425, 3.586, 6.112], [3.498, 0.993, 8.454], [4.831, 1.484, 5.757], [4.603, 10.494, 7.824], [7.139, 10.46, 9.905], [6.742, 6.724, 6.74], [9.913, 8.779, 6.672], [4.023, 2.496, 8.056], [3.571, 0.766, 10.047], [1.724, 5.206, 11.222], [5.084, 9.131, 10.729], [8.318, 3.896, 12.329], [6.857, 8.356, 6.984], [3.828, 6.645, 10.525], [9.384, 7.667, 12.597], [9.692, 3.434, 9.84], [5.967, 5.512, 11.49], [1.055, 6.288, 7.55], [2.304, 6.69, 10.992], [6.205, 6.098, 13.031], [1.317, 7.613, 8.44], [7.956, 8.284, 12.211], [0.813, 2.128, 5.709], [7.851, 9.91, 12.388], [2.126, 0.716, 7.602], [1.391, 9.261, 13.966], [2.47, 3.197, 12.565], [6.137, 9.443, 5.988], [8.277, 1.711, 11.206], [1.298, 7.389, 9.983], [2.751, 8.922, 13.126], [10.108, 9.699, 15.817], [0.958, 1.127, 16.873], [5.452, 5.758, 7.111], [7.24, 0.557, 11.406], [3.242, 7.932, 6.32], [4.287, 6.706, 6.504], [3.312, 10.185, 12.335], [4.372, 2.923, 6.513], [5.309, 5.519, 8.718], [2.45, 3.719, 11.024], [6.659, 7.649, 12.973], [1.11, 1.854, 20.458], [7.731, 5.772, 19.066], [2.756, 3.327, 22.469], [4.506, 4.741, 22.955], [1.171, 0.558, 18.886], [9.406, 1.49, 20.702], [4.506, 9.988, 22.969], [6.26, 5.853, 22.675], [6.142, 8.305, 20.378], [9.755, 3.323, 22.473], [1.006, 4.738, 22.955], [2.734, 8.463, 20.372], [4.383, 1.959, 20.588], [2.756, 0.601, 22.673], [9.803, 8.408, 20.304], [4.505, 8.614, 24.44], [0.274, 6.749, 13.728], [8.002, 3.365, 24.428], [4.676, 0.464, 19.182], [0.289, 4.12, 18.175], [9.757, 2.072, 24.057], [2.755, 8.575, 22.485], [4.502, 3.369, 24.426], [1.007, 9.986, 22.969], [9.598, 3.219, 15.557], [4.476, 2.872, 16.362], [10.403, 9.359, 18.584], [6.336, 3.08, 16.98], [6.059, 6.908, 18.87], [8.008, 4.739, 22.958], [1.006, 6.173, 24.486], [8.637, 10.09, 20.789], [4.506, 0.93, 24.485], [6.253, 3.328, 22.471], [6.254, 8.576, 22.485], [1.906, 3.222, 15.351], [7.635, 4.734, 20.677], [1.007, 0.928, 24.487], [1.009, 3.367, 24.426], [7.573, 1.18, 16.833], [2.756, 7.32, 24.064], [5.814, 4.526, 18.593], [8.012, 6.172, 24.489], [9.756, 0.596, 22.678], [6.258, 0.601, 22.675], [2.804, 0.536, 15.404], [7.674, 2.123, 20.754], [7.368, 5.523, 14.014], [1.007, 9.752, 20.833], [9.757, 5.851, 22.671], [9.754, 8.572, 22.484], [4.506, 6.174, 24.484], [6.09, 3.189, 20.302], [8.005, 9.986, 22.971], [6.256, 2.076, 24.056], [1.124, 4.576, 20.771], [2.683, 3.17, 20.285], [6.315, 9.827, 19.207], [2.858, 9.961, 18.948], [2.757, 2.077, 24.054], [4.458, 9.695, 20.87], [2.755, 5.853, 22.67], [2.832, 4.872, 18.945], [4.482, 4.538, 20.807], [10.311, 7.913, 17.087], [8.006, 0.927, 24.49], [9.758, 7.319, 24.064], [1.006, 8.614, 24.44], [6.258, 7.322, 24.066], [9.723, 1.615, 18.713], [8.001, 8.613, 24.442], [5.197, 10.216, 17.034], [2.153, 6.256, 14.342], [3.394, 7.468, 18.597], [4.794, 5.877, 13.826], [9.582, 6.661, 18.626], [2.8, 2.005, 18.425], [9.633, 3.031, 17.36], [1.026, 0.072, 15.3], [0.999, 3.287, 13.668], [7.942, 8.795, 17.21], [1.004, 5.514, 19.164], [10.415, 4.809, 13.675], [0.434, 1.292, 14.294], [7.024, 3.163, 15.084], [3.834, 6.802, 16.211], [5.949, 1.976, 18.617], [3.864, 8.275, 14.069], [2.84, 2.186, 16.432], [0.009, 2.584, 12.262], [1.794, 8.703, 16.619], [8.125, 4.051, 17.749], [7.993, 7.45, 20.442], [4.396, 7.115, 20.747], [9.882, 7.076, 15.377], [4.458, 5.855, 19.356], [8.326, 4.003, 14.18], [6.898, 10.068, 16.627], [6.872, 9.816, 14.983]]}, "run_times": ["melt and quench of 2 cells with the learned potential PET-MAD, 64 runs (171 atoms): 2,274 to 5,690 s each on 4 vCPUs (AMD EPYC, Intel Xeon).", "r²SCAN relaxation, 128 runs (171 atoms): 137 to 883 s each on 16 vCPUs (AMD EPYC, Intel Xeon).", "HSE06 single point, 3 runs (171 atoms): 1,009 to 1,162 s each on 16 vCPUs (AMD EPYC)."]}